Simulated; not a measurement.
{"formula": "SnP2S6", "space_group": "R3", "property": "relaxed structure and ground state", "method": {"name": "optB86b-vdW", "program": "VASP 6.6.1", "in_general": "The crystal is relaxed with density functional theory in VASP, a plane-wave PAW code, using optB86b-vdW, a nonlocal van der Waals functional, with spin. DFT starts from a learned potential's guess (PET-MAD or PET-OMat) where that lies near the starting structure, and from the starting structure too where the guess goes far. A few collinear magnetic orders are tried wherever a moment survives, and the relaxation keeps the starting symmetry unless such an order lowers it. All this is at 0 K, for perfectly ordered crystals, without zero-point energy, spin–orbit coupling or a Hubbard U. VASP gives the energies, forces and stresses, and our own optimiser moves the atoms and the cell, with the stress corrected for the finite cutoff."}, "structure": {"cell": {"a": 6.029, "c": 19.346}, "sites": [["Sn", "3a", 0, 0, 0], ["P", "3a", 0, 0, 0.2746], ["P", "3a", 0, 0, 0.3903], ["S", "9b", 0.0078, 0.3399, 0.0855], ["S", "9b", 0.0091, 0.672, 0.9134]], "relaxed_in": "optB86b-vdW", "starting_structure": "a calculated one from the Materials Project", "before_relaxation": {"space_group": "R3", "cell": {"a": 6.059, "c": 20.255}, "sites": [["Sn", "3a", 0, 0, 0], ["P", "3a", 0, 0, 0.2782], ["P", "3a", 0, 0, 0.3877], ["S", "9b", 0.0183, 0.3397, 0.0816], ["S", "9b", 0.0191, 0.6808, 0.9179]]}}, "values": {"volume_Å3_per_atom": 22.56, "density_g_per_cm3": 3.05, "formation_energy_eV_per_atom": -0.305, "band_gap_eV": 1.1, "least_direct_gap_eV": 1.29, "magnetic_order": "none"}, "notes_on_the_results": {"notes": ["Relaxed SnP₂S₆: space group R3, 9 atoms in the primitive cell, 22.56 Å³ per atom, 3.05 g/cm³", "Neighbours: Sn has 6 S (3 at 2.61 and 3 at 2.62 Å) [SnS₆ octahedron, angles 83 to 98°]. P1 has 3 S at 2.04 Å and 1 P at 2.24 Å. P2 has 3 S at 2.04 Å and 1 P at 2.24 Å. S1 has 1 P at 2.04 Å and 1 Sn at 2.62 Å (P–S–Sn 103°). S2 has 1 P at 2.04 Å and 1 Sn at 2.61 Å (P–S–Sn 103°).", "The strongest bonds, judged by their lengths, form layers, and the shortest contact between those is S–S at 3.70 Å.", "Formation energy: −0.305 eV per atom, from white Sn (space group I4_1/amd; optB86b-vdW puts this form 23 meV per atom lower than grey Sn), black P (space group Cmce; measured enthalpies usually start from red P or else from white P, which lies higher) and orthorhombic S₈ (space group Fddd).", "Magnetism: no moments survive from a start with parallel spins.", "Band gap (optB86b-vdW): 1.10 eV, indirect, from a point near k = (0.67, −0.34, 0.27) to Γ. The least direct gap is 1.29 eV, at a point near k = (0.65, −0.34, 0.23). Here k is in the reciprocal axes of the conventional cell."]}, "run_times": {"this_calculation": ["VASP, optB86b-vdW single point (9 atoms, 25 k-points, spin-polarised, light settings): 25 s on 16 vCPUs (AMD EPYC).", "The learned potential PET-OMat, finite-difference Hessian to precondition DFT's relaxation, 2 runs (9 atoms): 8 s each on 4 vCPUs (Intel Xeon).", "VASP, optB86b-vdW relaxation, 2 runs (9 atoms): 1.8 min (25 k-points, 5 steps) and 1.9 min (100 k-points, 3 steps) on 16 vCPUs (AMD EPYC).", "VASP, optB86b-vdW single point with band energies (9 atoms, 4×4×4 k-mesh, bands at 127 k-points): 92 s on 16 vCPUs (Intel Xeon).", "Together these used 92 vCPU-minutes."]}}